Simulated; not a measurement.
{"formula": "Y5Ge3C", "space_group": "P6_3/mcm", "property": "surface energy and work function", "of": {"face": "(1 0 -1 0)", "termination": "Ge, with Y at 0.57 Å beneath it as cut"}, "method": {"name": "r²SCAN on a slab", "program": "dft", "known_error": "In our r²SCAN tests, work functions were 0.2 eV too low on average and up to 0.7 (37 faces of 16 crystals), and five elements' mean surface energies within 21% of measurement; compounds' are untested."}, "notes": ["The surface stress is rough: in our test on one face of a metal, it went from 0.8 to 1.9 N/m with the mesh and the thickness.", "The cut breaks 21.7 Y–Ge (3.04 to 3.13 Å) bonds per nm², for the two new faces together.", "The slab is bare and stoichiometric. A learned potential (PET-OMat) chose its cut and starting positions, from which r²SCAN relaxed it, with its middle held. A reconstruction may have been missed, and no other thickness was tried."], "values": {"surface_energy_J_per_m2": 1.35, "work_function_eV": 4.76, "tensile_surface_stress_averaged_over_directions_N_per_m": 0.3, "outer_atoms_move_out_from_slab_middle_A": {"Ge": -0.15}}, "structure": {"cell": {"a": 8.479, "c": 6.523}, "sites": [["Y", "4d", "1/3", "2/3", 0], ["Y", "6g", 0.2205, 0, 0.25], ["Ge", "6g", 0.5892, 0, 0.25], ["C", "2b", 0, 0, 0]], "relaxed_in": "r²SCAN", "starting_structure": "a calculated one from the Materials Project", "slab": {"atoms": 36, "thickness_A": 14.7, "surface_cell": {"a": 6.52, "b": 8.48, "gamma": 90.0}}}, "ground_state": {"method": "r²SCAN", "program": "dft", "energy_above_hull_meV_per_atom": 34, "magnetic_order": "none"}, "run_times": {"this_property": ["The learned potential PET-OMat, first guess at the structure, which DFT may not use (18 atoms): 16 s on 4 vCPUs (AMD EPYC).", "The learned potential PET-OMat, screening and relaxations of candidate slabs, 3 runs (at most 112 atoms): from 3.0 min (1 face) to 5.7 min (12 faces) on 16 vCPUs, summing to 12 min.", "r²SCAN relaxation in a fixed cell, 2 runs (72 atoms, 15 k-points, cell with vacuum): 3.7 min (9 steps) and 6.6 min (6 steps) on 16 vCPUs.", "r²SCAN single point, 2 runs: 7 s (18 atoms, 616 k-points) and 8 s (72 atoms, 28 k-points, cell with vacuum) on one H100 GPU.", "r²SCAN single point (72 atoms, 28 k-points, cell with vacuum): 2.7 min on 16 vCPUs (AMD EPYC).", "r²SCAN single point (36 atoms, 280 k-points): 3.9 min on 4 vCPUs (AMD EPYC 9R45).", "r²SCAN relaxation in a fixed cell, 2 runs (cell with vacuum): 43 s (36 atoms, 30 k-points, 4 steps) and 2.2 min (72 atoms, 15 k-points, 9 steps) on 16 vCPUs (AMD EPYC).", "r²SCAN single point, 3 runs: from 39 s (36 atoms, 63 k-points, cell with vacuum) to 1.7 min (72 atoms, 28 k-points, cell with vacuum) on 16 vCPUs (AMD EPYC), summing to 3.0 min.", "Together these used 8.6 vCPU-hours and 15 s of an H100.", "These runs were for 4 cuts of its faces together."]}}